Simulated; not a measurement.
{"material": "amorphous Si₄₀Ge₂₁Te₃₉", "nominal_atomic_percent": {"Ge": 21.0, "Si": 40.0, "Te": 39.0}, "how_its_cells_were_made": "A learned potential (a NEP) cooled 6 melts of about 100 atoms (starting temperature 1200 K) at 0.7 K/ps, under 0.3 GPa, and another, PET-MAD, annealed them. VASP, in r²SCAN+rVV10 without spin, then relaxed each glass's atoms and volume at 0 K. The melts were cooled under a load, which was chosen to bring six trial glasses near their measured densities. So fast a quench leaves more disorder than a real glass has, and the composition may really crystallise or unmix.", "cell": "Number 5 of 6. One cell's values scatter about the glass's.", "atoms_in_the_cell": {"Ge": 21, "Si": 40, "Te": 39}, "structure": {"method": "A learned potential's quench, last relaxed in r²SCAN+rVV10 by our DFT code.", "cubic_cell_side_angstrom": 14.313, "positions_angstrom": {"Ge": [[5.89, 4.01, 7.35], [4.74, 5.0, 9.76], [6.52, 10.8, 4.99], [6.06, 13.85, 7.16], [13.22, 13.75, 4.36], [12.26, 13.32, 0.48], [9.38, 13.69, 4.63], [5.68, 12.82, 9.43], [2.24, 11.85, 14.08], [7.82, 1.35, 4.4], [7.87, 12.43, 6.19], [14.22, 10.66, 2.31], [2.11, 8.48, 5.04], [10.07, 7.05, 9.42], [2.17, 13.64, 9.0], [4.91, 10.33, 9.23], [13.14, 11.51, 5.5], [6.11, 6.15, 11.71], [9.14, 12.48, 2.47], [7.34, 12.83, 13.4], [7.89, 5.51, 7.0]], "Si": [[3.59, 6.86, 13.96], [9.5, 12.01, 9.72], [0.23, 6.56, 1.34], [9.05, 6.04, 4.94], [11.17, 1.14, 0.63], [4.1, 0.49, 6.1], [6.68, 7.56, 7.3], [12.02, 9.51, 11.29], [0.38, 11.6, 12.57], [12.21, 4.23, 6.09], [11.36, 6.41, 5.59], [12.28, 11.42, 7.77], [12.41, 7.57, 1.74], [13.36, 9.79, 13.15], [8.03, 7.47, 12.4], [13.37, 10.14, 9.41], [10.7, 11.46, 0.79], [1.73, 8.0, 0.34], [12.83, 7.65, 4.1], [5.86, 4.79, 13.73], [11.37, 0.43, 5.52], [8.61, 10.89, 7.89], [1.98, 10.06, 1.33], [9.27, 4.91, 8.81], [0.79, 1.92, 7.29], [12.41, 9.8, 0.97], [8.56, 8.63, 10.45], [9.07, 11.02, 13.45], [9.99, 6.24, 12.94], [2.59, 4.88, 13.03], [7.1, 9.36, 8.74], [14.24, 9.59, 4.49], [11.45, 2.56, 4.48], [10.59, 9.95, 7.07], [0.76, 0.74, 5.22], [9.52, 3.97, 12.58], [11.38, 7.77, 7.53], [4.12, 2.15, 4.41], [9.87, 10.37, 11.33], [14.03, 13.06, 2.12]], "Te": [[4.32, 11.62, 12.46], [4.51, 4.49, 5.13], [1.31, 10.99, 10.27], [11.92, 6.85, 11.29], [4.39, 10.77, 6.62], [11.08, 3.28, 8.19], [2.31, 13.1, 5.56], [0.32, 4.35, 6.86], [10.44, 6.12, 1.13], [8.73, 0.36, 0.92], [13.12, 13.52, 12.33], [7.18, 8.27, 4.83], [5.24, 6.24, 1.41], [3.66, 9.49, 3.09], [13.86, 7.97, 8.18], [0.77, 6.24, 3.83], [0.0, 0.92, 9.44], [12.58, 2.64, 2.18], [0.42, 4.42, 0.0], [1.75, 2.3, 3.46], [4.03, 14.18, 11.1], [7.96, 3.65, 0.22], [7.73, 9.05, 0.05], [11.16, 13.52, 8.62], [10.81, 10.39, 4.58], [6.62, 11.6, 2.47], [2.07, 5.05, 10.6], [8.02, 3.58, 10.59], [4.28, 7.05, 8.03], [4.44, 8.25, 12.06], [11.4, 2.27, 12.66], [0.6, 7.95, 12.43], [3.27, 1.91, 8.05], [7.5, 1.78, 7.01], [1.92, 14.01, 1.22], [7.9, 13.69, 10.82], [5.8, 1.4, 2.7], [4.16, 2.94, 13.52], [9.19, 3.56, 3.82]]}}, "density": {"method": "The volume that VASP's r²SCAN+rVV10 gave after the learned potential's quench.", "known_error": "It was about 4% under the measured density in 32 chalcogenide glasses and films.", "g_per_cm3": 4.32}, "thermal_conductivity": {"method": "Calculated by the harmonic theory of Allen and Feldman, in r²SCAN+rVV10 without spin, by our plane-wave PAW DFT code. That relaxed the cell's atoms again at its volume, to 0.003 eV/Å, and found its force constants by perturbation theory, at 300 eV and Γ. They were interpolated to 4×4×4 wavevectors. The long-ranged forces of the Born charges are left out in this cell, where the filled and empty levels at that k-point, which may be a defect's, lie within 0.5 eV, and the levels there are smeared by 0.05 eV. A mode's diffusivity sums its couplings to the others by the heat flux, and we gave that sum's delta function a Gaussian's standard deviation of 0.5 meV, which is four spacings of the lower half of the modes. The modes have Bose–Einstein statistics, and the structure is frozen at every temperature. Anharmonicity, the long free paths of sound waves, any electrons' heat and a film's interfaces are left out.", "known_error": "It usually reads low, and it failed its check on changes. For about 35 chalcogenide glasses and films at room temperature, it gave a median of about 0.75 of the measured value, and 0.6 to 1.15 for eight in ten. Most bulk selenides read about 0.7, as did Ge₂Sb₂Te₅, the best-measured film, while one laboratory's films and two Te-rich glasses mostly read high. It followed the changes among bulk Ge–Ga–Se glasses, but among like tellurides it did worse than assuming none. Other temperatures are unchecked, and many such glasses soften or crystallise below 600 K.", "at_300_k_w_per_m_k": 0.158, "along_x_y_and_z_at_300_k_w_per_m_k": [0.149, 0.157, 0.167], "by_temperature_w_per_m_k": {"100 K": 0.135, "150 K": 0.147, "200 K": 0.153, "250 K": 0.156, "300 K": 0.158, "400 K": 0.16, "500 K": 0.161, "600 K": 0.161}}, "run_times": ["r²SCAN+rVV10 relaxation, perturbation theory and Allen–Feldman sums in our DFT code (100 atoms): 652 s on 16 vCPUs (AMD EPYC)."]}